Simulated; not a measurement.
{"formula": "NiPd2Pt2", "space_group": "R-3m", "property": "electric field gradients and quadrupole couplings", "method": {"name": "r²SCAN", "program": "our DFT code", "known_error": "These runs use our DFT code's usual PAW data, as the ground state did."}, "notes": ["The gradients are for atoms at rest. Vzz is the tensor's principal value of largest size. A coupling is the size of eQVzz/h, for the isotope's tabulated quadrupole moment Q (Stone, IAEA, INDC(NDS)-0833, 2021).", "Spin–orbit coupling is left out, which can move the gradients at and beside Pt. In our tests it moved some heavy elements' by next to nothing, and Bi's in Bi₂Se₃ by over half.", "We haven't compared a gradient at Pt with measurement, so the known error doesn't cover it.", "The gradients are those of the magnetic state, whose order, uneven filling of the orbitals or slight distortion can give a site a gradient or an asymmetry that the structure's symmetry forbids. Where it makes a site's atoms differ, the largest is given. An NQR line leaves out the hyperfine field of that order, which would split it.", "The remaining notes are on the crystal's structure and ground state.", "r²SCAN can give a metal moments that are too large, or that the real one lacks, and can choose the wrong order."], "caution": "Some of these results are doubtful; see the notes after them.", "structure": {"cell": {"a": 2.739, "c": 33.359}, "sites": [["Ni", "3a", 0, 0, 0], ["Pd", "6c", 0, 0, 0.1324], ["Pt", "6c", 0, 0, 0.395]], "relaxed_in": "r²SCAN", "starting_structure": "a calculated one from the Alexandria database"}, "values": {"sites": {"Ni": {"Vzz_1e21_V_per_m2": -1.11, "asymmetry": 0.0, "isotope": "61Ni", "quadrupole_coupling_size_MHz": 4.33, "highest_NQR_line_MHz": 2.17}, "Pd": {"Vzz_1e21_V_per_m2": -2.46, "asymmetry": 0.0, "isotope": "105Pd", "quadrupole_coupling_size_MHz": 39.3, "highest_NQR_line_MHz": 11.8}, "Pt": {"Vzz_1e21_V_per_m2": 2.31, "asymmetry": 0.0, "Vzz_axis": "along c"}}}, "ground_state": {"method": "r²SCAN", "program": "our DFT code", "energy_above_hull_meV_per_atom": 10, "magnetic_order": "ferromagnetic"}, "notes_on_the_results": {"notes": ["By Löwdin's projections in our DFT code, Pt's d orbitals hold 8.99 electrons, and dxy + dx²−y² − (dxz + dyz)/2 − dz² is −0.11, with z along the axis of Vzz. These counts move charge from anions to cations, so they compare only between sites with like neighbours, and to about 0.03 electron. A positive imbalance makes Vzz more positive, but uneven p orbitals, which aren't counted, often outweigh it.", "The gradient at Pd and Pt is what is left of large parts that cancel. In our repeats of gradients over 0.3 × 10²¹ V/m² that passed our other checks, our DFT code's and VASP's sizes differed by over a quarter at 3 of 36 sites of Pd.", "The gradient at Ni is less sure than the known error says. In our repeats of gradients over 0.3 × 10²¹ V/m² that passed our other checks, our DFT code's and VASP's sizes differed by over a quarter at 17 of 48 sites of Ni, against 4% of the sites of most other elements.", "At Ni and Pd, a coarser mesh of k-points may change the gradient by up to a quarter, or by 0.04 × 10²¹ V/m² where it is small.", "The remaining notes are on the crystal's structure and ground state.", "Another structure of this formula, one built by analogy with a form of CoPd₂Pt₂, in space group I4/mmm, lies 10 meV per atom below the crystal."]}, "run_times": {"this_property": ["Our DFT code, r²SCAN single point with electric field gradients (5 atoms, 5,400 k-points, spin-polarised): 1.8 min on 16 vCPUs (Intel Xeon).", "Our DFT code, r²SCAN single point with electric field gradients on a coarser k-mesh as a check (5 atoms, 2,738 k-points, spin-polarised): 93 s on 4 vCPUs (Intel Xeon).", "Our DFT code, r²SCAN single point (5 atoms, 1,600 k-points, spin-polarised): 70 s on 4 vCPUs (AMD EPYC).", "Together these used 39 vCPU-minutes."]}}